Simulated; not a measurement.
{"formula": "Ba3Mn2IrO9", "space_group": "R-3m", "property": "lattice thermal conductivity", "of": {"temperature_K": 600}, "method": {"name": "the phonons' Boltzmann equation with three-phonon, four-phonon and isotope scattering but none by spins, and wave-like tunnelling between branches, on forces from r²SCAN+U", "program": "The DFT code, phono3py 4.13 and FourPhonon 1.3, with our own scripts for the force constants", "known_error": "Our test against measurement left out runs that failed such a check."}, "notes": ["The crystal is taken as perfectly ordered, and any mixing of its elements on one kind of site, as in a solid solution, would usually lower the conductivity, and greatly if their masses differ widely.", "An element's sites are numbered in the order in which the structure lists them.", "Wavevectors q are in the reciprocal axes of the conventional cell.", "The values leave out spin–orbit coupling.", "The remaining notes are on the crystal's structure and ground state.", "The magnetic orders were compared without spin–orbit coupling, which is strong on Ir, and can change which is lowest.", "r²SCAN+U can choose the wrong magnetic order, or give one to a crystal that really has none."], "caution": "Some of these results are doubtful; see the notes after them.", "structure": {"cell": {"a": 5.675, "c": 21.682}, "sites": [["Ba", "3a", 0, 0, 0], ["Ba", "6c", 0, 0, 0.2226], ["Mn", "6c", 0, 0, 0.3796], ["Ir", "3b", 0, 0, 0.5], ["O", "9e", 0.5, 0, 0], ["O", "18h", 0.15, 0.85, 0.5623]], "relaxed_in": "r²SCAN+U (U = 1.7 eV on Mn)", "starting_structure": "a calculated one from the Materials Project"}, "values": {"conductivity_W_per_m_K": null}, "ground_state": {"method": "r²SCAN+U", "program": "dft", "energy_above_hull_meV_per_atom": 25, "magnetic_order": "antiferromagnetic"}, "notes_on_the_results": {"notes": ["The conductivity isn't settled, since the fitted force constants miss the cubic forces by 39.6%, where the limit is 25%. That is a failure of the fit, which in a magnet or a metal can come of the electrons changing their state as the atoms move.", "Its phonons' widths are on average 23.4% of their frequencies, counting none as over 100%, where we trust this perturbation theory only up to 8%. The solution itself came to 1.07 W/(m K), as a mean over directions. That and the figures below may be far off, and count as no values. In our tests, crystals that were too anharmonic mostly came out at 0.4 to 0.9 times their measured conductivities, but CuI at 4 times. The force constants were fitted to the forces in 44 randomly displaced supercells, without the long-range forces of Born charges, for which the crystal's gap in r²SCAN+U is too narrow.", "By direction, the solution came to 0.92 W/(m K) in the plane of a and b, and 1.36 along c.", "The forces are those of the antiferromagnetic state that was calculated, at 0 K. Its spins or orbitals then have less symmetry than the crystal, so the fit averages the force constants over their domains, and misses the harmonic forces by 9.0%. Heat that the spins carry is left out, and so is their scattering of phonons. That scattering would lower the lattice's part, above all where the spins are disordered. In our test at 300 K, MnF₂, MnO and MnTe, and NiO and Fe₂O₃ with a U, came out at 0.7 to 1.4 times their measured conductivities, but Cr₂O₃ at 3.4 times.", "The heat capacity is 2.92 MJ/(m³ K). In displacements as large as classical thermal motion's, the cubic forces are 27% of the harmonic ones. The strongest bonds set that figure, which says little of a loosely held atom. Over all the modes, most of which carry little heat, the phonons' widths are on average 23.4% of their frequencies. Four-phonon collisions make 9% of the scattering of those that carry the heat.", "Half of the heat is carried by phonons below 63 cm⁻¹, and nine tenths below 326, in a spectrum that reaches 646. Half is carried by free paths of over 1.9 nm, in modes that hold 1.3% of the heat capacity. Half is carried by phonons that are faster than 2.5 km/s, and half by those that live longer than 0.94 ps. These medians follow whichever modes still carry the heat, so more scattering can raise them.", "By frequency, in steps of 50 cm⁻¹ from zero, the shares of the heat are 38, 24, 6, 7, 9, 4, 4, 2 and 1%, with 5% above 450. By branch, counted from the lowest at each wavevector, the first 6 carry 8, 23, 25, 1, 2 and 2%, and the other 39 together 39%.", "These are the 8 modes with the largest shares of the heat on this mesh of 441 wavevectors, each with its number of equivalent wavevectors, its frequency, speed and lifetime, and their joint share: branch 3 at q = (1/7, 0, 0), ×6, 50 cm⁻¹, 4.4 km/s, 4.3 ps, 10.0%; branch 3 at q = (0, 0, 1/3), ×2, 28 cm⁻¹, 5.2 km/s, 13 ps, 6.5%; branch 2 at q = (1/7, 0, 0), ×6, 27 cm⁻¹, 2.7 km/s, 6.3 ps, 5.5%; branch 3 at q = (1/7, 0, 1/3), ×6, 54 cm⁻¹, 4.5 km/s, 1.7 ps, 3.3%; branch 2 at q = (0, 1/7, 1/3), ×6, 31 cm⁻¹, 2.7 km/s, 4.2 ps, 3.1%; branch 2 at q = (1/7, 0, 2/3), ×6, 44 cm⁻¹, 2.5 km/s, 5.0 ps, 2.4%; branch 2 at q = (1/7, 1/7, 1/3), ×12, 48 cm⁻¹, 2.3 km/s, 1.9 ps, 1.5%; branch 1 at q = (1/7, 0, 1/3), ×6, 29 cm⁻¹, 3.7 km/s, 0.97 ps, 1.4%. The modes nearest Γ also stand for the longer waves that the mesh misses, so their shares, and those of the lowest frequencies, depend on the mesh.", "It would be 5% higher without four-phonon scattering, the same with one isotope of each element, and 1% lower by relaxation times, which treat every collision as resisting the flow. Tunnelling between modes gives 54% of it, or 0.58 W/(m K), which is left out of the shares of the heat above. Our own correction for the longest sound waves, which phono3py's mesh samples poorly, gives 6% of the conductivity. In grains of 100 nm, whose walls scatter every phonon, it is 1.03 W/(m K), or 96% as much. That includes 0.58 W/(m K) of tunnelling, which was calculated again with the walls' scattering added to the modes' widths. Of the heat in those grains, tunnelling aside, half is carried below 68 cm⁻¹ and nine tenths below 333, and the lowest three branches carry 52%. With tunnelling, the conductivity within such a grain is 0.88 W/(m K) along a, 0.88 along b and 1.31 along c. Tunnelling isn't calculated again for the mean values without four-phonon scattering and with one isotope of each element, but is held at 0.58 W/(m K).", "By the fitted force constants, the lowest optical mode at Γ is 82 cm⁻¹, moving the atoms mostly perpendicular to c, with 38% of its kinetic energy on O (31% on O1), 30% on Ba (26% on Ba1) and 25% on Ir; and the lowest mode of the waves that double the cell, at q = (0, 0, 3/2), is 32 cm⁻¹, moving the atoms mostly perpendicular to c, with 52% of its kinetic energy on Ba (30% on Ba1 and 21% on Ba2), 25% on Mn and 24% on O (16% on O1). Under 40 cm⁻¹ the fit can be off by tens of cm⁻¹, and can hide a weak instability. A mode can be low because its atoms are heavy, so these shares needn't show which atom is held most loosely.", "At 600 K its phonons are strongly damped. Heat then also shifts their frequencies, which is left out, and can change the value by a third or more.", "A separate calculation of its harmonic spectrum, by frozen waves, found no imaginary mode at its own wavevectors.", "The remaining notes are on the crystal's structure and ground state.", "In its magnetic order, a distortion strains the crystal by up to 0.8% and shifts atoms by up to 0.04 Å, which is averaged out in the structure that is given.", "The ground state's band edges weren't searched for again with spin–orbit coupling, so its gap with that may be too wide.", "The crystal has moments on Ir, which has no U, and in our tests on such compounds so narrow a gap in r²SCAN+U was typically a seventh of HSE06's."]}, "run_times": {"this_property": ["Drawing of randomly displaced supercells: 3 s on 4 vCPUs (AMD EPYC).", "r²SCAN+U single point, 46 runs (spin-polarised): from 3.4 min (90 atoms, 18 k-points) to 44 min (150 atoms, 24 k-points) on 16 vCPUs, summing to 12 h.", "r²SCAN+U single point, 2 runs (spin-polarised): 21 min (150 atoms, 40 k-points) and 25 min (120 atoms, 36 k-points) on 32 vCPUs (AMD EPYC).", "phono3py and FourPhonon, phonon Boltzmann transport with three-phonon scattering and randomly sampled four-phonon processes, after a fit of force constants to given forces (15 atoms, 441 three-phonon q-points): 3.1 min on 16 vCPUs (Intel Xeon).", "Together these used 211 vCPU-hours."]}}